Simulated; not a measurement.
{"formula": "CrMnAl", "space_group": "P3m1", "property": "magnetic ground state among collinear orders", "method": {"name": "r²SCAN", "program": "dft", "known_error": "On metals of V to Ni other than oxides and halides in our tests, it told rightly whether a magnet has a net moment or is an antiferromagnet in 82 of 96, made strong magnets' net moments 14% too large on average, and gave moments to 13 of 22 that have no magnetic order. Its competing phases and elements may have used any of our builds. Put on one zero, their energies agreed within 0.13 meV per atom in nine of ten, but about one magnetic run in fifty ended in another state."}, "notes": ["The moments are spins alone, and a site's is that within a sphere whose radius is about 0.4 of its atom's shortest bond.", "r²SCAN puts the magnetic metals Cr, Fe and Co too low in energy beside many of their compounds, so one that has been made can seem unstable, most of all where that element is among its competing phases.", "Plain r²SCAN's moments in the antiferromagnetic metals that we tested were about right where the measured ones are large, but 1 to 2 μB too high where those are about 2 μB or less. Plain r²SCAN also gives moments, small or large, to many metals that have no magnetic order.", "r²SCAN's large moments on Cr or Mn made several metals' volumes over 5% too large in our tests."], "caution": "Some of these results are doubtful; see the notes after them.", "structure": {"cell": {"a": 4.285, "c": 2.665}, "sites": [["Cr", "1a", 0, 0, 0], ["Mn", "1b", "1/3", "2/3", 0.1858], ["Al", "1c", "2/3", "1/3", 0.5763]], "relaxed_in": "r²SCAN", "starting_structure": "a calculated one from the Alexandria database"}, "values": {"magnetic_order": "antiferromagnetic", "kind_of_order_is_decided_in_this_method": true, "net_moment_μB_per_formula_unit": 0.0, "site_moments_μB": {"Cr": [2.88, -2.88], "Mn": [3.39, -3.39]}, "list_of_orders": [{"order": "the ground state's order (spins opposed in all of the Cr–Mn pairs at 2.54 Å and all of the Cr–Cr pairs at 2.71 Å)", "energy_meV_per_magnetic_atom": -181}, {"order": "Cr opposed to Mn (spins opposed in all of the Cr–Mn pairs at 2.54 Å and none of the Cr–Cr pairs at 2.71 Å)", "energy_meV_per_magnetic_atom": 0}, {"order": "spins opposed in 2/3 of the Cr–Mn pairs at 2.54 Å and all of the Cr–Cr pairs at 2.71 Å", "energy_meV_per_magnetic_atom": 60}]}, "ground_state": {"method": "r²SCAN", "program": "dft", "energy_above_hull_meV_per_atom": 27}, "notes_on_the_results": {"notes": ["By their coarse meshes of k-points, the list's energies can be several meV off.", "Spins are opposed in all of the Cr–Mn pairs at 2.52 Å and in all of the Cr–Cr pairs at 2.67 Å.", "This is the lowest state found from nine collinear starts. The list's distances and energies, per Cr or Mn atom, are from rougher runs with fewer k-points, on the structure relaxed from parallel spins. With the two compared states relaxed and with the full k-points, this state lies 229 meV per Cr or Mn atom below the state that parallel spins led to. Some spins of a parallel start turned over by themselves, so there is no relaxed parallel state to compare with. The list leaves out further states, from +120 up."]}}